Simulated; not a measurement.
{"material": "amorphous As₇Se₆₅Te₂₈", "family": "infrared chalcogenide glasses", "design": {"base": "Se", "second": "As", "second_percent": 7, "third": "Te", "third_percent": 28, "fourth": null, "fourth_percent": 0}, "nominal_atomic_percent": {"As": 7.0, "Se": 65.0, "Te": 28.0}, "method": "One cell of this glass. A learned potential (a NEP) made a melt of about 100 atoms at 1400 K. The DFT code then cooled it on r²SCAN+rVV10's own forces, from 1200 to 300 K at 14 K/ps under 0.3 GPa, at Γ, with large-core PAW datasets, a cutoff of 300 eV, a smearing of 0.15 eV, steps of 10 fs and a loose convergence of the electrons. It then relaxed the atoms and the volume at 0 K, with its usual datasets. One cell's values scatter about the glass's. The load was chosen to bring six trial glasses near their measured densities when a learned potential cooled them. So fast a quench leaves more disorder than a real glass has, and the composition may really crystallise or unmix. The DFT code calculated the cells in r²SCAN+rVV10 at Γ, without spin. A cell counts as relaxed if no force is over 0.15 eV/Å. A learned potential proposes how the ions follow a strain or a field, and directions in which it slides are pinned. That can leave one cell's modulus a fifth too high. The moduli are Voigt's averages, an upper bound. Neighbours are counted within 0.4 Å of the sum of their covalent radii but not across four-membered rings, and their means are over the atoms. The mean bond length averages each kind of bond's median. The formation energy is from the elements' crystals, in the same build and at the same cutoff but on their own k-meshes, with no correction. The electrons' responses are plain r²SCAN's. ε∞ and the Born charges are by perturbation theory, on a shifted 2×2×2 mesh. The spectrum is the DFT code's, of independent electrons on a 2×2×2 mesh, with the empty bands raised by HSE06's shift. Tauc's line is fitted where α is 100,000 to 400,000 per cm. The index is at 1550 nm, from that spectrum alone. The index leaves out the defects' absorption, below the Tauc gap or under 0.25 eV in r²SCAN. From that cut up to the foot of the range of Tauc's fit, or to 0.2 eV above the cut if that is higher, ε₂ is capped by a curve of Tauc's form, (1 − cut/E)², which is scaled to meet the spectrum there, so that ε₂ falls to zero with no step. That shape is a choice. The cut, and the share of ε₂ that the cap keeps, are the whole glass's. A nearly gapless cell's index can be a fifth from the others'. In plain r²SCAN this cell's gap is 0.99 eV at Γ, but 0.89 eV on the spectrum's mesh, so a gap at Γ overstates its band gap.", "check_against_measurements": "None of these values has been checked against measurements.", "atoms_in_the_cell": {"As": 6, "Se": 64, "Te": 28}, "density_g_per_cm3": 4.655, "youngs_modulus_gpa": null, "mean_coordination": 2.102, "mean_bond_length_angstrom": 2.493, "formation_energy_ev_per_atom": 0.068, "static_dielectric_constant": 12.621, "refractive_index": 3.073, "tauc_gap_ev": 1.182, "bulk_modulus_gpa": null, "shear_modulus_gpa": null, "electronic_dielectric_constant": 9.367, "hse06_gap_between_levels_at_gamma_ev": 1.414, "failures": [], "structure_relaxed_by_dft": {"cubic_cell_side_angstrom": 14.794, "positions_angstrom": {"As": [[10.237, 13.108, 1.643], [11.9, 14.784, 9.094], [1.671, 4.183, 3.83], [1.1, 5.453, 10.116], [13.632, 6.244, 4.865], [14.784, 13.182, 2.984]], "Se": [[0.868, 6.772, 8.06], [4.396, 9.551, 13.447], [14.064, 3.911, 4.192], [7.728, 6.806, 4.669], [0.374, 10.353, 0.343], [1.765, 8.912, 8.533], [9.02, 12.361, 11.018], [10.978, 2.221, 9.39], [3.624, 12.215, 9.316], [11.237, 5.845, 5.66], [13.716, 11.662, 8.905], [6.503, 3.808, 2.043], [13.703, 10.636, 11.069], [13.788, 0.023, 10.548], [8.309, 9.032, 12.941], [2.72, 6.664, 11.393], [9.479, 0.516, 5.98], [1.348, 1.536, 2.106], [3.282, 0.708, 3.207], [12.816, 12.582, 4.176], [8.276, 13.016, 3.085], [5.598, 14.208, 5.078], [12.796, 3.656, 9.782], [9.55, 5.824, 0.531], [7.892, 0.959, 9.909], [7.231, 5.086, 7.471], [12.406, 13.932, 12.241], [2.154, 6.448, 4.572], [11.647, 6.816, 12.036], [9.594, 1.704, 1.658], [5.78, 1.24, 13.05], [11.59, 0.877, 13.568], [13.158, 7.135, 2.769], [0.741, 10.018, 2.683], [10.066, 6.68, 10.34], [4.351, 10.618, 2.439], [3.988, 13.198, 11.395], [5.394, 11.908, 5.8], [7.198, 13.542, 10.175], [9.074, 13.545, 14.34], [4.762, 3.587, 4.987], [13.042, 0.982, 0.664], [13.331, 8.993, 14.385], [4.389, 1.061, 8.316], [14.415, 9.339, 5.737], [14.456, 0.761, 3.559], [2.627, 2.837, 5.641], [7.442, 8.412, 8.097], [10.509, 9.577, 4.929], [1.081, 4.818, 14.54], [6.327, 0.455, 6.974], [5.68, 8.391, 9.651], [2.665, 3.861, 9.193], [4.326, 14.476, 1.337], [11.521, 10.393, 13.943], [4.221, 3.03, 12.786], [7.854, 1.801, 12.162], [7.906, 6.219, 11.237], [11.551, 4.582, 0.418], [7.944, 10.689, 7.661], [11.365, 1.629, 5.049], [6.794, 8.695, 3.62], [9.382, 13.118, 5.183], [0.267, 1.76, 7.598]], "Te": [[2.41, 2.283, 11.151], [6.572, 10.645, 12.385], [10.181, 7.317, 3.856], [13.7, 3.911, 7.405], [3.382, 4.521, 0.952], [3.54, 6.908, 2.278], [13.85, 13.294, 0.464], [2.679, 14.12, 7.851], [4.936, 5.714, 6.398], [13.024, 9.928, 3.555], [7.179, 1.321, 2.322], [3.203, 12.253, 0.805], [12.117, 4.395, 12.731], [4.116, 8.996, 7.629], [7.498, 4.486, 14.597], [7.173, 4.182, 9.846], [6.709, 12.592, 14.552], [7.426, 8.641, 1.068], [1.341, 7.084, 13.494], [10.052, 11.429, 8.822], [5.341, 7.39, 14.451], [1.701, 13.245, 12.646], [3.278, 11.147, 4.69], [13.454, 14.678, 6.907], [10.389, 10.446, 1.433], [12.635, 9.814, 7.503], [10.273, 3.336, 3.508], [1.275, 10.607, 11.918]]}}, "notes_on_the_results": {"why_null": "Values of youngs_modulus_gpa, bulk_modulus_gpa and shear_modulus_gpa that aren't known to be sound are left out."}, "run_times": ["melt and quench on a learned NEP in LAMMPS, and an anneal on PET-MAD-S 1.6, of which only 4 hot melts are used here, 6 runs (98 to 102 atoms): 1,191 to 1,711 s each on 4 vCPUs (AMD EPYC).", "r²SCAN+rVV10 dynamics in the DFT code, for one of a quench's four stages, 16 runs (98 to 102 atoms): 155 to 273 s each on one H100.", "r²SCAN+rVV10 relaxation, 4 runs (98 to 102 atoms): 274 to 1,514 s each on 8 vCPUs (AMD EPYC, Intel Xeon).", "r²SCAN optical spectrum and HSE06 levels in the DFT code, 4 runs (98 to 102 atoms): 381 to 552 s each on 16 vCPUs (Intel Xeon).", "r²SCAN+rVV10 elastic constants in the DFT code, with the ions' moves proposed by the learned potential PET-MAD-S 1.6, 4 runs (98 to 102 atoms): 272 to 513 s each on 16 vCPUs (AMD EPYC, Intel Xeon).", "r²SCAN response to a field in the DFT code, 3 runs (98 to 102 atoms): 21 to 23 s each on one H100.", "r²SCAN+rVV10 force constants in the DFT code, along moves proposed by the learned potential PET-MAD-S 1.6, 3 runs (98 to 102 atoms): 202 to 242 s each on 16 vCPUs (AMD EPYC, Intel Xeon)."]}